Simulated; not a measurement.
{"formula": "Cu2MgTiSe4", "space_group": "I-42m", "property": "refractive index and optical absorption", "method": {"name": "r²SCAN by independent particles, moved to HSE06's gap, without excitons, local fields, phonons or spin–orbit coupling", "program": "dft", "known_error": "In our tests on 54 crystals with direct gaps over 1.2 eV, it missed the refractive index measured below the gap by 3% on average, while Abbe numbers were about a quarter too high, and absorption near the edge was often only half the measured."}, "notes": ["The onsets share the error of HSE06's gap. In our tests on nine compounds of Cu with an early transition metal, HSE06 was usually too wide, by 0.3 eV on average, and in two such oxides of Ag it was within 0.25.", "Coordinates of k are in the reciprocal axes of the conventional cell.", "The remaining notes are on the crystal's structure and ground state.", "r²SCAN puts Cu's and Ag's filled d levels too high, so such a compound's gap is typically 0.6 to 1.1 eV too narrow, and can close."], "caution": "Some of these results are doubtful; see the notes after them.", "values": {"refractive_index_at_long_wavelengths": 2.86, "electronic_permittivity": 8.18, "refractive_index_at_589_nm": 3.67, "refractive_index_at_589_nm_by_polarisation": {"across c": 3.45, "along c": 4.08}, "birefringence_at_long_wavelengths": 0.244, "birefringence_at_589_nm": 0.632, "abbe_number": null, "onset_of_direct_absorption_at_1_per_μm_eV": 1.84, "onset_above_band_gap_eV": 0.1, "onset_of_direct_absorption_at_10_per_μm_eV": 2.26, "direct_absorption_at_589_nm_per_μm": 4.2, "efficiency_of_an_ideal_solar_cell_0.5_μm_thick_by_direct_absorption_percent": 24.6}, "structure": {"cell": {"a": 5.737, "c": 11.089}, "sites": [["Cu", "4d", 0, 0.5, 0.25], ["Mg", "2a", 0, 0, 0], ["Ti", "2b", 0, 0, 0.5], ["Se", "8i", 0.2377, 0.2377, 0.3691]], "relaxed_in": "r²SCAN", "starting_structure": "a calculated one from the Alexandria database"}, "ground_state": {"method": "r²SCAN", "program": "dft", "energy_above_hull_meV_per_atom": 73, "magnetic_order": "none"}, "notes_on_the_results": {"notes": ["Every transition is moved up by 0.89 eV, which makes the least direct gap 1.76 eV, as in HSE06. The band gap in HSE06 is 1.74 eV, and without phonons nothing is absorbed between the two.", "The transition across r²SCAN's least direct gap, at the zone-boundary point k = (0, 0, 1), is weak: its Kane energy 2|p|²/m is 0.19 eV, as a mean over polarisations (0.28 across c and 0.00 along c). That is summed over the 2 transitions within about 0.03 eV of the lowest. The first transition at that point whose mean Kane energy is 1 eV or more lies 0.80 eV higher.", "Some polarisation reaches 1 per μm at 1.80 eV, and at 1.91 eV all of them do, a spread of 0.10 eV. By axis, it is first reached at 1.80 eV across c and 1.91 eV along c.", "Up to 9 eV, the mean ε₂, smoothed by 0.1 eV, has peaks of 12 at 3.3 eV and 6.6 at 5.6 eV.", "Light of 589 nm lies above the direct gap, so the index there is the real part of a complex one, which we haven't tested and which can change fast with the wavelength. The mean index rises by 0.8707 from 656 to 486 nm, for an Abbe number of 3.1, which doesn't count, since the crystal absorbs at or near those wavelengths.", "Sunlight (AM1.5G) offers 21.4 mA/cm² above the band gap of 1.74 eV, of which a film 500 nm thick on a mirror, with no reflection at its front, absorbs 18.6. With only the radiative loss of a perfect absorber with that gap, a film's efficiency would be 24.6%. That is as uncertain as the absorption near the edge.", "The shift exceeds the gap that it corrects, so the strength of the absorption near the edge is uncertain."]}, "run_times": {"this_property": ["HSE06 single point with band energies (8 atoms, 75 k-points, bands at 4 k-points): 27 s on 16 vCPUs (AMD EPYC).", "r²SCAN single point with independent-particle optics (8 atoms, 200 k-points, 100-point k-mesh for the optics, 102 bands, k·p interpolation between the k-points): 50 s on 4 vCPUs (AMD EPYC).", "r²SCAN single point with independent-particle optics (8 atoms, 200 k-points, 1 k-point for the optics, 18 empty bands): 22 s on 4 vCPUs (AMD EPYC).", "Together these used 12 vCPU-minutes."]}}